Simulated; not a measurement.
{"formula": "BaRh2Ge2", "space_group": "I4/mmm", "property": "surface energy and work function", "of": {"face": "(1 0 1)", "termination": "Ge, with Rh at 0.40 Å beneath it as cut"}, "method": {"name": "r²SCAN on a slab", "program": "dft", "known_error": "In our r²SCAN tests, work functions were 0.2 eV too low on average and up to 0.7 (37 faces of 16 crystals), and five elements' mean surface energies within 21% of measurement; compounds' are untested."}, "notes": ["Those differ slightly, which adds to the error of any difference between the runs, and can by itself fail a check.", "The surface stress is rough: in our test on one face of a metal, it went from 0.8 to 1.9 N/m with the mesh and the thickness.", "The slab is bare and stoichiometric. A learned potential (PET-OMat) chose its cut and starting positions, from which r²SCAN relaxed it. A reconstruction may have been missed, and no other thickness was tried."], "caution": "The crystal's structure or ground state is in some doubt; see the notes after the results.", "values": {"surface_energy_J_per_m2": 1.27, "work_function_eV": 4.12, "tensile_surface_stress_averaged_over_directions_N_per_m": 0.6, "outer_atoms_move_out_from_slab_middle_A": {"Ge": -0.03}}, "structure": {"cell": {"a": 4.186, "c": 12.213}, "sites": [["Ba", "2a", 0, 0, 0], ["Rh", "4d", 0, 0.5, 0.25], ["Ge", "4e", 0, 0, 0.3513]], "relaxed_in": "r²SCAN", "starting_structure": "a calculated one from the Materials Project", "slab": {"atoms": 20, "thickness_A": 15.8, "surface_cell": {"a": 4.19, "b": 6.79, "gamma": 108.0}}}, "ground_state": {"method": "r²SCAN", "program": "dft", "energy_above_hull_meV_per_atom": 0, "magnetic_order": "none"}, "notes_on_the_results": {"notes": ["The cut breaks 14.8 Ba–Ge (3.47 Å), 7.4 Ba–Rh (3.70 Å), 7.4 Rh–Ge (2.43 Å), 7.4 Rh–Rh (2.96 Å) and 3.7 Ba–Ba (4.19 Å) bonds per nm², for the two new faces together.", "Another cut of this face gives 1.27 J/m².", "The remaining notes are on the crystal's structure and ground state.", "Learned potentials relaxed some other structures of this formula and put them higher, and DFT didn't calculate them, so one may still be lower."]}, "run_times": {"this_property": ["The learned potential PET-OMat, first guess at the structure, which DFT may not use (5 atoms): 10 s on 4 vCPUs (AMD EPYC).", "The learned potential PET-OMat, screening and relaxations of candidate slabs, 3 runs (at most 112 atoms): from 34 s (1 face) to 1.8 min (12 faces) on 16 vCPUs, summing to 3.0 min.", "r²SCAN relaxation in a fixed cell, 4 runs (cell with vacuum): from 38 s (20 atoms, 81 k-points, 5 steps) to 1.7 min (40 atoms, 30 k-points, 5 steps) on 16 vCPUs (AMD EPYC), summing to 4.0 min.", "r²SCAN single point (30 atoms, 100 k-points, cell with vacuum): 95 s on 16 vCPUs (AMD EPYC).", "r²SCAN single point, 5 runs: from 32 s (10 atoms, 1,100 k-points) to 1.7 min (40 atoms, 56 k-points, cell with vacuum) on 16 vCPUs (AMD EPYC), summing to 4.4 min.", "r²SCAN single point, 2 runs (5 atoms): 80 s (1,794 k-points) and 85 s (1,768 k-points) on 4 vCPUs (AMD EPYC).", "Together these used 3.7 vCPU-hours.", "These runs were for 4 cuts of its faces together."]}}